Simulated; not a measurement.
{"formula": "Y5IrS4", "space_group": "I4/mmm", "property": "orbital make-up of the electronic states", "method": {"name": "r²SCAN, with Löwdin's projections of the states", "program": "our DFT code", "known_error": "In our tests on 61 crystals, our DFT code and VASP agreed within 0.05 eV on a centre and 1 point on a share nine times in ten, but another choice of orbitals often changes a share by 10 to 60% of itself, and typically moves a centre by 0.1 eV, or by 0.3 for an early metal's d and 0.7 for a metal's p."}, "notes": ["Our DFT code projects the states on free atoms' orbitals, made orthogonal by Löwdin's method, and our own script averages over energy, so counts and shares are approximate.", "A shell's centre is the mean energy of the middle 80% of its filled states, over all its element's atoms, and its marks are the means around their 10% and 90% points. Its count includes its share of the bonds, so a formally empty shell has one too.", "Energies are from the Fermi level, and states are counted down to −12 eV, or −17 for Y 4d and S 3p. A shell may have gaps between its marks, so its centre is a mean and needn't be a level. Weight in a distant band can pull a mark far out, and the centre too.", "Densities of states are of both spins, and are converged to about 5%, except beside narrow peaks and in dips. Those at the Fermi level are averaged over about 0.1 eV, so beside a steep edge they take in its tail.", "The rest of the states lies in shells that aren't named, such as most elements' outer s, or in no orbital, as between the atoms. Most metals' empty p shells aren't projected on, so their neighbours' counts and shares take in part of that weight.", "The d shell of Y is wide enough to take in part of the neighbours' states, so its weight in the filled states and at the Fermi level can be too high.", "These states are calculated without spin–orbit coupling, which would split Ir 5d."], "structure": {"cell": {"a": 3.939, "c": 28.127}, "sites": [["Y", "2a", 0, 0, 0], ["Y", "4e", 0, 0, 0.2039], ["Y", "4e", 0, 0, 0.4032], ["Ir", "2b", 0, 0, 0.5], ["S", "4e", 0, 0, 0.1049], ["S", "4e", 0, 0, 0.3027]], "relaxed_in": "r²SCAN", "starting_structure": "a calculated one from the Alexandria database"}, "values": {"filled_shells": {"Y 4d": {"electrons_per_atom": 2.1, "centre_eV": null, "lower_mark_eV": null, "upper_mark_eV": -0.3}, "Ir 5d": {"electrons_per_atom": 8.2, "centre_eV": -2.6, "lower_mark_eV": -3.4, "upper_mark_eV": -1.7}, "S 3p": {"electrons_per_atom": 4.7, "centre_eV": -5.29, "lower_mark_eV": -6.4, "upper_mark_eV": -4.2}}, "states_at_the_fermi_level_per_eV_per_atom": 0.44, "mean_states_per_eV_per_atom_in_ranges_from_the_fermi_level": {"−1.5 to 0 eV": 0.27, "−0.3 to 0 eV": 0.46, "0 to 0.3 eV": 0.56, "0 to 1.5 eV": 0.54}, "shares_at_the_fermi_level_percent": {"Y 4d": 73, "S 3p": 5, "Ir 5d": 5, "the rest": 17}, "states_at_the_fermi_level_per_eV_per_atom_of_its_element": {"Y 4d": 0.64, "Ir 5d": 0.21, "S 3p": 0.057}}, "ground_state": {"method": "r²SCAN", "program": "our DFT code", "energy_above_hull_meV_per_atom": 44, "magnetic_order": "none"}, "notes_on_the_results": {"notes": ["Part of Y 4d lies far down, among the s bands, which pull its lower mark down to −10.0 eV, and can pull its centre too, which comes out at −3.66 eV, so neither is given as a value.", "Within 1.5 eV of the Fermi level the density of states, per eV and atom and averaged over about 0.1 eV, is highest (0.60) at +0.95 eV. Within 1.5 eV of the Fermi level it is lowest (0.087) at −1.30 eV."]}, "run_times": {"this_property": ["Our DFT code, r²SCAN single point with density of states (10 atoms, 9×9×9 k-mesh, 17×17×17 k-mesh for the density of states): 29 s on 16 vCPUs (AMD EPYC)."]}}